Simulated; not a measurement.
{"formula": "VH2P3O10", "space_group": "P2_1/c", "property": "a calculation that gave no result", "of": {"calculation": "magnetocrystalline anisotropy", "settings": {"functional": "r2SCAN", "self-consistent": false}}, "method": {"name": "magnetocrystalline anisotropy, for the crystal as relaxed in r²SCAN+U (U = 1 eV on V)", "program": "dft"}, "notes": ["The remaining notes are on the crystal's structure and ground state.", "In our tests on oxides, the gap in r²SCAN with a U missed measured ones by 0.5 eV on average, and was about as often too wide as too narrow.", "r²SCAN+U can choose the wrong magnetic order, or give one to a crystal that really has none."], "caution": "The crystal's structure or ground state is in some doubt; see the notes after the results.", "structure": {"cell": {"a": 7.393, "b": 8.873, "c": 12.409, "beta": 113.28}, "sites": [["V", "4e", 0.25, 0.0716, 0.2086], ["H", "4e", 0.2452, 0.6812, 0.8874], ["H", "4e", 0.2191, 0.1432, 0.4424], ["P", "4e", 0.1455, 0.1083, 0.7934], ["P", "4e", 0.2112, 0.6191, 0.4782], ["P", "4e", 0.3509, 0.1094, 0.6329], ["O", "4e", 0.0086, 0.1396, 0.076], ["O", "4e", 0.0713, 0.5761, 0.7506], ["O", "4e", 0.2021, 0.2283, 0.3169], ["O", "4e", 0.2005, 0.0857, 0.5054], ["O", "4e", 0.2278, 0.0411, 0.7039], ["O", "4e", 0.2626, 0.0202, 0.9105], ["O", "4e", 0.3038, 0.5827, 0.6056], ["O", "4e", 0.3201, 0.7422, 0.9564], ["O", "4e", 0.3974, 0.2272, 0.1652], ["O", "4e", 0.4717, 0.5109, 0.8417]], "relaxed_in": "r²SCAN+U (U = 1 eV on V)", "starting_structure": "a measured one from the Crystallography Open Database"}, "ground_state": {"method": "r²SCAN+U", "program": "dft", "energy_above_hull_meV_per_atom": 0, "magnetic_order": "ferromagnetic", "kind_of_order_is_decided_in_this_method": false}, "notes_on_the_results": {"notes": ["The anisotropy is not settled, since the spins' response to spin–orbit coupling comes out unstable. An unstable response may be the method's fault, or the calculated collinear order may be no minimum.", "The remaining notes are on the crystal's structure and ground state.", "The magnetic order is undecided, since the lowest states are too close to rank with confidence.", "The gap depends on the order: in r²SCAN+U and on the same k-points, another state, with opposed spins and no net moment, has a gap that is 0.05 eV wider."]}, "run_times": {"this_calculation": ["r²SCAN single point with force-theorem magnetic anisotropy, stopped by an error, 3 runs (64 atoms, 12 k-points, spin-polarised): 2.0 to 4.7 min each on 16 vCPUs (AMD EPYC), summing to 9.5 min."]}}